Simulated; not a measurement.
{"formula": "Pd7AuGe2", "space_group": "I4/mmm", "property": "electric field gradients and quadrupole couplings", "method": {"name": "r²SCAN", "program": "our DFT code", "known_error": "These runs use's own PAW data, which differ from the ground state's."}, "notes": ["The gradients are for atoms at rest. Vzz is the tensor's principal value of largest size. A coupling is the size of eQVzz/h, for the isotope's tabulated quadrupole moment Q (Stone, IAEA, INDC(NDS)-0833, 2021). A site's number counts its element's sites in the structure's order.", "Spin–orbit coupling is left out, which can move the gradients at and beside Au. In our tests it moved some heavy elements' by next to nothing, and Bi's in Bi₂Se₃ by over half."], "caution": "Some of these results are doubtful; see the notes after them.", "structure": {"cell": {"a": 4.024, "c": 19.797}, "sites": [["Pd", "2a", 0, 0, 0], ["Pd", "4d", 0, 0.5, 0.25], ["Pd", "8g", 0, 0.5, 0.1015], ["Au", "2b", 0, 0, 0.5], ["Ge", "4e", 0, 0, 0.1732]], "relaxed_in": "r²SCAN", "starting_structure": "a calculated one from the Alexandria database"}, "values": {"sites": {"Pd1": {"Vzz_1e21_V_per_m2": null}, "Pd2": {"Vzz_1e21_V_per_m2": 0.23, "asymmetry": 0.0, "isotope": "105Pd", "quadrupole_coupling_size_MHz": 3.71, "highest_NQR_line_MHz": 1.11}, "Pd3": {"Vzz_1e21_V_per_m2": -3.5, "asymmetry": 0.47, "isotope": "105Pd", "quadrupole_coupling_size_MHz": 55.8, "highest_NQR_line_MHz": 16.1}, "Au": {"Vzz_1e21_V_per_m2": 1.74, "asymmetry": 0.0, "Vzz_axis": "along c", "isotope": "197Au", "quadrupole_coupling_size_MHz": 23.1, "highest_NQR_line_MHz": 11.5}, "Ge": {"Vzz_1e21_V_per_m2": -0.21, "asymmetry": 0.0, "isotope": "73Ge", "quadrupole_coupling_size_MHz": 1.02, "highest_NQR_line_MHz": 0.169}}}, "ground_state": {"method": "r²SCAN", "program": "our DFT code", "energy_above_hull_meV_per_atom": 26, "magnetic_order": "none"}, "notes_on_the_results": {"notes": ["In 10²¹ V/m², Vzz comes out as +0.16 (asymmetry 0.00) at Pd1. That isn't given as a value, since it changes much with the k-points.", "At Au, a coarser mesh of k-points changes the gradient by 9%.", "By Löwdin's projections in our DFT code, Au's d orbitals hold 9.72 electrons, and dxy + dx²−y² − (dxz + dyz)/2 − dz² is +0.01, with z along the axis of Vzz. These counts move charge from anions to cations, so they compare only between sites with like neighbours, and to about 0.03 electron. A positive imbalance makes Vzz more positive, but uneven p orbitals, which aren't counted, often outweigh it.", "The gradient at Pd2 and Pd3 is what is left of large parts that cancel. In our repeats of gradients over 0.3 × 10²¹ V/m² that passed our other checks, our DFT code's and VASP's sizes differed by over a quarter at 3 of 36 sites of Pd.", "The gradient at Au is less sure than the known error says. Those of linear gold(I) were 11 to 38% too small, and those of square-planar gold(III) up to 1.9 mm/s off, most of all where the measured one is near zero.", "At Pd2, Pd3 and Ge, a coarser mesh of k-points may change the gradient by up to a quarter, or by 0.04 × 10²¹ V/m² where it is small."]}, "run_times": {"this_property": ["Our DFT code, r²SCAN single point with electric field gradients (10 atoms, 2,700 k-points): 2.4 min on 4 vCPUs (Intel Xeon).", "Our DFT code, r²SCAN single point with electric field gradients on a coarser k-mesh as a check (10 atoms, 1,152 k-points): 86 s on 4 vCPUs (Intel Xeon).", "Our DFT code, r²SCAN single point (10 atoms, 576 k-points): 24 s on 4 vCPUs (AMD EPYC).", "Together these used 17 vCPU-minutes."]}}